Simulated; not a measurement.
{"formula": "CoTa2S6", "space_group": "C2/m", "property": "altermagnetism and spin splitting", "method": {"name": "r²SCAN+rVV10", "program": "dft", "known_error": "Its classing of a given order agreed with a second analysis for all 137 antiferromagnets in our tests, so it is as sure as the calculated order and structure."}, "notes": ["These values belong to the calculated collinear order, which may well not be the real one, and another order would have others.", "In the calculated order, spins are opposed in half of the Co–Co pairs at 3.27 Å. The real crystal's pattern can be another.", "The values leave out spin–orbit coupling.", "The remaining notes are on the crystal's structure and ground state.", "r²SCAN's large moments can open a gap in a chalcogenide or pnictide of Fe, Co or Ni that is really a metal, as FeSe is, though a real gap may also be over twice as wide.", "r²SCAN+rVV10 can choose the wrong magnetic order, or give one to a crystal that really has none."], "caution": "The crystal's structure or ground state is in some doubt; see the notes after the results.", "values": {"is_altermagnet": false, "largest_spin_moment_within_a_sphere_μB": 1.01}, "structure": {"cell": {"a": 11.974, "b": 3.266, "c": 9.921, "beta": 117.67}, "sites": [["Co", "2a", 0, 0, 0], ["Ta", "4i", 0.3153, 0, 0.7083], ["S", "4i", 0.0089, 0, 0.2273], ["S", "4i", 0.2072, 0, 0.1182], ["S", "4i", 0.3423, 0, 0.4627]], "relaxed_in": "r²SCAN+rVV10", "starting_structure": "a calculated one from the Alexandria database"}, "ground_state": {"method": "r²SCAN+rVV10", "program": "dft", "energy_above_hull_meV_per_atom": 48, "magnetic_order": "antiferromagnetic", "kind_of_order_is_decided_in_this_method": false}, "notes_on_the_results": {"notes": ["It isn't an altermagnet, since a translation takes one spin's atoms to the other's, which makes the two spins' bands the same at every k-point. None of the orders that were searched is one.", "The remaining notes are on the crystal's structure and ground state.", "In its magnetic order, a distortion strains the crystal by up to 1.8% and shifts atoms by up to 0.10 Å, which is averaged out in the structure that is given.", "The ground state's band edges weren't searched for again with spin–orbit coupling, so its gap with that may be too wide."]}}